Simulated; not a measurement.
{"formula": "Sr5Sn2As6", "space_group": "Pbam", "property": "vacancy", "of": {"defect": "Sn vacancy", "ends_as": "As on Sn's site beside a vacancy of As", "charge": 0}, "method": {"name": "r²SCAN+rVV10 supercell, relaxed in a fixed cell", "program": "dft", "known_error": "In 25 pure metals the vacancy's energy was 0.3 eV from the measured one on average and up to 1.1 eV off, and five vacancies other than O's in compounds with a gap were 0.2 to 1.1 eV too low; no alloy or metallic compound was checked, and of magnetic compounds only two oxides, whose O vacancies were 0.3 and 0.9 eV too high."}, "notes": ["It is in a supercell of 78 atoms that repeats every 12.5 Å.", "In the compound the chemical potential of Sn is at most its element's, and wherever it is lower, the vacancy costs less by as much.", "Only the neutral defect was calculated, though in a crystal with a gap a charged one may cost less.", "The values leave out spin–orbit coupling."], "caution": "Some of these results are doubtful; see the notes after them.", "structure": {"cell": {"a": 12.466, "b": 14.123, "c": 4.248}, "sites": [["Sr", "2a", 0, 0, 0], ["Sr", "4g", 0.1213, 0.2417, 0], ["Sr", "4g", 0.1293, 0.5681, 0], ["Sn", "4h", 0.2143, 0.8955, 0.5], ["As", "4g", 0.1315, 0.8039, 0], ["As", "4h", 0.0768, 0.397, 0.5], ["As", "4h", 0.1702, 0.0774, 0.5]], "relaxed_in": "r²SCAN+rVV10", "starting_structure": "a measured one from the Crystallography Open Database"}, "values": {"formation_energy_with_its_atom_put_in_its_element_eV": 2.05, "element_as": "grey Sn (space group Fd-3m)", "change_of_net_moment_muB": 0.0}, "ground_state": {"method": "r²SCAN+rVV10", "program": "dft", "energy_above_hull_meV_per_atom": 0, "magnetic_order": "none"}, "notes_on_the_results": {"notes": ["With no atom moved, it would take 4.27 eV in a run without spin, and perhaps far less with spin.", "Relaxing moves the nearest atoms: 4 As by 0.06 to 2.62 Å inwards. One As atom moves into the empty site and leaves its own, so the defect is an antisite beside a vacancy of As. The distances that shorten by 0.4 Å or more, to under 3.6 Å, are 2 As–As from 4.42 to 2.50 Å and 1 As–As from 4.25 to 2.56 Å.", "The crystal's gap in r²SCAN+rVV10 is 0.39 eV, and the vacancy leaves no level deep in it, and no free electrons or holes.", "A learned potential (PET-OMat) gave DFT its first guess. It also pushed the atoms around this vacancy to look for other minima, and the lowest that it reached in that way led DFT to a higher form. Nine further starting structures for DFT had a new bond or two between the vacancy's anions, or one anion moved into the empty site. One of the first kind gave the lowest form. Also relaxed: the same site from a pushed guess, 0.05 eV higher (its largest move is As's 2.55 Å, its shortest new contact is As–As at 2.51 Å and its highest filled level lies about 0.6 eV above the valence band); the same site from a starting structure with bonded anions, 0.38 eV higher (its largest move is As's 2.01 Å, its shortest new contact is As–As at 2.50 Å and its highest filled level lies about 0.2 eV above the valence band); the same site from a starting structure with an anion in the empty site, 0.46 eV higher (its largest move is As's 2.55 Å, its shortest new contact is As–As at 2.49 Å and its highest filled level lies about 0.6 eV above the valence band); the same site from the undistorted crystal, 0.98 eV higher; the same site from a starting structure with bonded anions, 2.49 eV higher.", "The remaining notes are on the crystal's structure and ground state.", "In r²SCAN+rVV10, a gap as narrow as this crystal's is often half the real one, or less."]}, "run_times": {"this_property": ["The learned potential PET-OMat, relaxations of a supercell with a vacancy (77 atoms, 1 defect position): 74 s on 16 vCPUs (Intel Xeon).", "r²SCAN+rVV10 relaxation in a fixed cell, 14 runs (4 k-points): from 53 s (78 atoms, 5 steps) to 6.1 min (77 atoms, 20 steps) on 16 vCPUs (Intel Xeon), summing to 35 min.", "r²SCAN+rVV10 single point, 25 runs (77 atoms): from 59 s (4 k-points, spin-polarised) to 5.0 min (3×3×3 k-mesh) on 16 vCPUs, summing to 52 min.", "r²SCAN+rVV10 single point (26 atoms, 12 k-points): 41 s on 4 vCPUs (Intel Xeon).", "Together these used 24 vCPU-hours.", "Its runs, timed or not, include those on the perfect crystal, but not any shared ones behind its element's energy."]}}